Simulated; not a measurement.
{"formula": "Nd3IrO7", "space_group": "Pm", "property": "relaxed structure and formation energy", "method": {"name": "r²SCAN", "program": "our DFT code", "known_error": "On compounds of trivalent lanthanides with 4f in the core in our tests, it missed measured volumes by 1.5% and five formation enthalpies by 0.1 eV per atom on average. Its competing phases and elements may have used any of our builds. Put on one zero, their energies agreed within 0.13 meV per atom in nine of ten, but about one magnetic run in fifty ended in another state."}, "notes": ["A learned potential took the relaxation's first steps, and DFT finished it. No distortion of lower symmetry was looked for, except any that an order of spins or orbitals brings, so the crystal may be unstable against one.", "The values with spin–orbit coupling rest on a further run, with no atom moved and the spins started along c. All the others leave it out.", "The hull is built from a list of measured and predicted phases of these elements, in the same method. Most of those were relaxed by a learned potential and then loosely by DFT, which in a few left the potential's cell as it was.", "A label such as Nd1 counts that element's sites, in the structure's order.", "The crystal's structure is within 0.1 Å of space group Amm2.", "The formation energy is relative to double hcp Nd, fcc Ir and O₂ molecules.", "Nd is calculated as trivalent, with its 4f electrons held in the core, so their moment and levels are left out. Its PAW file is pslibrary's, regenerated with an added f projector that was set by agreement with VASP.", "Holding 4f in the core leaves false steps in formation energy from one lanthanide to the next. In our tests against measurement, and relative to La₂O₃, the sesquioxides in plain r²SCAN are bound too weakly by 0.4 eV for each Pr, 0.25 for Nd and 0.1 for Sm, and too strongly by up to 0.1 for Tb to Er and 0.2 for Tm. Gd's and Lu's, with 4f in the valence, are 0.15 and 0.2 too weak on that scale. The steps are smaller in alloys. The energy above the hull mostly cancels these steps. A frozen 4f shell overstates the lanthanides' contraction. In our r²SCAN tests against measured cells, insulators' volumes were typically 2% too large with Pr or Nd and 1 to 2% too small with Dy to Tm, against 0.5% too large with Y, La or Lu.", "Its gap is called direct or indirect in the zone of the magnetic cell, which is twice as large as the crystal's primitive cell and folds its bands.", "Its values with spin–orbit coupling are our DFT code's without it, plus the changes that VASP finds in r²SCAN, since our DFT code can't add it with our PAW files that hold 4f electrons in the core.", "The magnetic orders were compared without spin–orbit coupling, which is strong on Ir, and can change which is lowest.", "r²SCAN can choose the wrong magnetic order, or give one to a crystal that really has none."], "caution": "Some of these results are doubtful; see the notes after them.", "structure": {"cell": {"a": 6.606, "b": 7.492, "c": 6.698, "beta": 110.81}, "sites": [["Nd", "1a", 0, 0, 0], ["Nd", "1a", 0.4352, 0, 0.5621], ["Nd", "1b", 0.0528, 0.5, 0.1584], ["Nd", "1b", 0.6064, 0.5, 0.6171], ["Nd", "2c", 0.5565, 0.2473, 0.1203], ["Ir", "2c", 0.0186, 0.2515, 0.5791], ["O", "1a", 0.1075, 0, 0.6736], ["O", "1a", 0.3678, 0, 0.1992], ["O", "1a", 0.6266, 0, 0.9233], ["O", "1b", 0.4219, 0.5, 0.2477], ["O", "1b", 0.6735, 0.5, 0.9757], ["O", "1b", 0.922, 0.5, 0.4829], ["O", "2c", 0.0653, 0.2918, 0.8829], ["O", "2c", 0.3128, 0.2959, 0.6135], ["O", "2c", 0.7093, 0.2095, 0.5226], ["O", "2c", 0.9519, 0.2114, 0.2642]], "relaxed_in": "r²SCAN", "before_relaxation": {"source": "a calculated one from the Materials Project", "space_group": "Cmcm", "cell": {"a": 10.971, "b": 7.412, "c": 7.541}, "sites": [["Nd", "4a", 0, 0, 0], ["Nd", "8g", 0.2214, 0.3069, 0.25], ["Ir", "4b", 0, 0.5, 0], ["O", "4c", 0, 0.4066, 0.25], ["O", "8g", 0.1312, 0.0259, 0.25], ["O", "16h", 0.1268, 0.3155, 0.5406]]}}, "values": {"formation_energy_eV_per_atom": -2.803, "energy_above_hull_meV_per_atom": 10, "band_gap_eV": 0.24, "gap_is_direct": false, "least_direct_gap_eV": 0.33, "density_g_per_cm3": 7.9, "volume_Å3_per_atom": 14.09, "magnetic_order_without_4f_moments": "antiferromagnetic", "kind_of_order_is_decided_in_this_method": true, "net_moment_without_4f_moments_μB_per_formula_unit": 0.0, "formation_energy_with_spin_orbit_eV_per_atom": -2.804, "band_gap_with_spin_orbit_eV": 0.27, "dimensions_of_bonding": 3, "is_polar": true, "nearest_neighbours_Å": {"Ir–O": 1.9, "Nd–O": 2.28}, "neighbours": {"Nd1, Nd2, Nd3 and Nd4": "7 O at 2.28 to 2.61 Å [distorted NdO₇ pentagonal bipyramid; more O from 3.30 Å]", "Nd5": "8 O (6 at 2.37 to 2.54 and 2 at 3.08 to 3.22 Å) [1 more O at 3.34 Å]", "Ir": "6 O at 1.90 to 2.02 Å [IrO₆ octahedron, angles 83 to 97°]", "O1 and O6": "2 Ir at 2.00 to 2.01 Å (137 to 140° apart) and 2 Nd at 2.53 to 2.61 Å", "O2, O3, O4 and O5": "4 Nd at 2.28 to 2.41 Å", "O7": "1 Ir at 1.97 Å and 3 Nd (1 at 2.41, 1 at 2.44 and 1 at 3.08 Å)", "O8": "1 Ir at 1.90 Å and 4 Nd (2 at 2.43 to 2.46 and 2 at 3.22 to 3.30 Å)", "O9 and O10": "1 Ir at 1.97 to 2.02 Å and 3 Nd at 2.43 to 2.54 Å"}, "shortest_distances_of_other_pairs_Å": {"Nd–Ir": 3.37, "Nd–Nd": 3.71, "Ir–Ir": 3.72}, "lowest_mixture_of_other_formulas": [{"formula": "Nd5Ir2O12", "space_group": "C2/m", "share_of_atoms": 0.576, "formation_energy_eV_per_atom": -2.76, "structure_is_from": "Alexandria"}, {"formula": "Nd6IrO12", "space_group": "R-3", "share_of_atoms": 0.288, "formation_energy_eV_per_atom": -3.072, "structure_is_from": "Alexandria"}, {"formula": "Nd2IrO6", "space_group": "P2_12_12_1", "share_of_atoms": 0.136, "formation_energy_eV_per_atom": -2.435, "structure_is_by_analogy": true}], "energy_above_that_mixture_meV_per_atom": 3}, "measured": ["Measured on Nd3IrO7 (Cmcm): volume 13.82 Å³/atom (diffraction)."], "notes_on_the_results": {"notes": ["The crystal's relaxation began in space group Cmcm with 22 atoms in the primitive cell, and didn't keep that symmetry.", "Through their 7 O, Nd1 to Nd4 each share edges with 6 Nd and 2 Ir, and corners with 3 Nd and 2 Ir. Through its 8 O, Nd5 shares edges with 10 Nd and 2 Ir. Through its 6 O, Ir shares edges with 6 Nd, and corners with 4 Nd and 2 Ir (Ir–O–Ir 137 to 140°).", "The crystal lies 10 meV per atom above another structure of this formula, one from the Materials Project in space group P2_1/c. That structure has a formation energy of −2.813 eV per atom and 14.0 Å³ per atom, and is listed with 44 atoms in its primitive cell. On its own mesh of k-points, that structure's gap is 0.7 eV in r²SCAN (a full calculation may find another magnetic order, and a gap that differs by about 1 eV). The Materials Project or the COD lists a sample in that space group.", "The pattern of the opposed spins is in doubt, since the order that was lowest in rougher runs seems to lack a change of structure by which the ground state gained.", "In VASP's r²SCAN, the gap with spin–orbit coupling is 0.27 eV, against 0.24 eV without it. Spin–orbit coupling changes the gap by at most a third, and on average narrows the direct gaps by under a third of the least one, so the bands are taken not to be inverted by it. Its band edges weren't searched for again with spin–orbit coupling, so its gap with that may be too wide.", "Without a U, the gap in r²SCAN of a compound with moments on an open d shell can be several times too narrow.", "By the formula's charges, its Ir has four 5d electrons, and in an octahedron spin–orbit coupling usually leaves such an ion with no moment (J = 0). So the real crystal may well have no moments on Ir, and no order of them. In our tests K₂OsBr₆ and Ba₂YIrO₆ kept their moments even with the coupling, though both are really non-magnetic (Warzanowski et al., doi:10.1103/PhysRevB.108.125120, 2023; and Hammerath et al., arXiv:1707.06027, 2017)."]}, "run_times": {"relaxation_and_ground_state": ["The learned potential PET-OMat, first guess at the structure, which DFT may not use (22 atoms): 8 s on 4 vCPUs (Intel Xeon).", "Our DFT code, r²SCAN single point, 2 runs (22 atoms): 15 s (90 k-points, light settings) and 23 s (36 k-points, spin-polarised) on 4 vCPUs (AMD EPYC).", "Our DFT code, r²SCAN single point, 21 runs (spin-polarised): from 14 s (22 atoms, 120 k-points, light settings) to 4.8 min (44 atoms, 192 k-points) on 16 vCPUs (AMD EPYC), summing to 24 min.", "Our DFT code, r²SCAN relaxation, 5 runs (spin-polarised): from 34 s (22 atoms, 128 k-points, 6 steps) to 4.1 min (44 atoms, 36 k-points, 13 steps) on 16 vCPUs (AMD EPYC), summing to 10 min.", "Our DFT code, r²SCAN single point with band energies, 2 runs (44 atoms, 192 k-points, spin-polarised): 3.7 min (bands at 15 k-points) and 5.7 min (bands at 78 k-points) on 16 vCPUs (AMD EPYC)."]}}